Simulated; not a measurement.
{"formula": "Ta6CoRu5", "space_group": "C2/m", "property": "altermagnetism and spin splitting", "method": {"name": "r²SCAN", "program": "dft", "known_error": "Its classing of a given order agreed with a second analysis for all 137 antiferromagnets in our tests, so it is as sure as the calculated order and structure."}, "notes": ["The values leave out spin–orbit coupling.", "The remaining notes are on the crystal's structure and ground state.", "r²SCAN puts the magnetic metals Cr, Fe and Co too low in energy beside many of their compounds, so one that has been made can seem unstable, most of all where that element is among its competing phases.", "r²SCAN can give a metal moments that are too large, or that the real one lacks, and can choose the wrong order."], "structure": {"cell": {"a": 14.318, "b": 4.313, "c": 6.858, "beta": 118.16}, "sites": [["Ta", "4i", 0.159, 0, 0.4091], ["Ta", "4i", 0.1779, 0, 0.9296], ["Ta", "4i", 0.4801, 0, 0.2285], ["Co", "2a", 0, 0, 0], ["Ru", "2c", 0, 0, 0.5], ["Ru", "4i", 0.3336, 0, 0.3627], ["Ru", "4i", 0.3362, 0, 0.8056]], "relaxed_in": "r²SCAN", "starting_structure": "a calculated one from the Alexandria database"}, "values": {"is_altermagnet": false, "largest_spin_moment_within_a_sphere_μB": 1.58}, "ground_state": {"method": "r²SCAN", "program": "dft", "energy_above_hull_meV_per_atom": 34, "magnetic_order": "antiferromagnetic"}, "notes_on_the_results": {"notes": ["In the calculated order, spins are parallel out to 4.31 Å, and opposed in all of the Co–Co pairs at 6.86 Å and in all at 7.48 Å. The real crystal's pattern can be another.", "It isn't an altermagnet, since a translation takes one spin's atoms to the other's, which makes the two spins' bands the same at every k-point. None of the orders that were searched is one."]}}